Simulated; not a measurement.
{"series": "Wet etching by water, with 2 further water molecules: M(OH)₂(H₂O)–PH₂", "what_changes": "the element M", "about": "These values are gathered from the members' own records, and the series may have further members that aren't given here. A pair of members is compared in the methods that have both. The methods disagree on it if two put it in opposite orders, each by more than any stated margin, and it's otherwise too close to tell if one is within that margin. Signs are counted likewise. A percentage is null where the mean size is within the margin. Agreement between methods doesn't show that they're right.", "quantities": [{"quantity": "the free-energy barrier at 25 °C, in kJ/mol, as the largest rise from the separate reactants, their complex or an intermediate", "methods_and_checks": ["Each cluster is a free molecule, whose name gives the bond that breaks after a dash, or as atoms 1 and 2 of its SMILES, and one step's rate isn't a film's etch rate. The functionals' values are def2-TZVPD single points by PySCF 2.15.1, in SMD water unless another continuum is named, on B3LYP-D4's structures, which a learned potential proposed, and with B3LYP-D4's vibrations. Any CCSD(T) is Psi4 1.11's DLPNO, with MP2's correction to the basis limit and ωB97M-V's solvation. The separate reactants are the cluster alone, and the etchant with its waters, each at 1 mol/L but for water, which is pure. Every method's barrier is along the path whose top is the lowest found by ωB97M-V, though it may start from a minimum beside that path, and every method's highest free energy is on that same path, which needn't be the lowest by the other methods. These calculations missed their check against measurements. ωB97M-V's barriers are 13 kJ/mol (17%) off on average for molecules in water, and order 49 of 53 clearly different pairs rightly, but its differences are about as far off as the measured ones are large. Against films' etch rates it's 27 kJ/mol (30%) off for Si, Ge and their compounds, and 44 (54%) too low for metals' oxides. It orders only 24 of 35 clear pairs of films rightly, and wrongly makes nitride faster than silica in dilute HF, and Ge slower than Si in H₂O₂.", "A metal starts with at most four neighbours here, fewer than it has in many solids, and so may react far more easily than its film. Its levels include its uptake of water, which is taken to be fast, so they aren't like for like with a nonmetal's. It can take up only the case's own few waters, which it shares with any second metal, so it may still have too few."], "members": [{"member": "Ga(OH)₂(H₂O)–PH₂", "note": "Hydrolysis.", "ωB97M-V": 70.5, "PBE0-D3(BJ)": 57.8, "r²SCAN-D4": 53.6, "LC-ωPBE-D3(BJ)": 56.0, "CCSD(T)": 76.2, "ωB97M-V in C-PCM": 73.0}, {"member": "In(OH)₂(H₂O)–PH₂", "note": "Hydrolysis.", "ωB97M-V": 95.0, "PBE0-D3(BJ)": 83.4, "r²SCAN-D4": 79.4, "LC-ωPBE-D3(BJ)": 78.4, "CCSD(T)": 100.7, "ωB97M-V in C-PCM": 98.3}], "agreement": {"margin": 4.0, "all methods": {"on_each_member's_sign": {"agree": 2, "disagree": 0}, "on_each_pair's_order": {"agree": 1, "disagree": 0}}, "PBE0-D3(BJ) against ωB97M-V": {"on_each_member's_sign": {"agree": 2, "disagree": 0}, "on_each_pair's_order": {"agree": 1, "disagree": 0}, "mean_difference": -12.1, "mean_absolute_difference_as_percent_of_the_mean_size": 14.7, "mean_absolute_difference_in_changes_between_members_as_percent_of_their_mean_size": 4.5}, "r²SCAN-D4 against ωB97M-V": {"on_each_member's_sign": {"agree": 2, "disagree": 0}, "on_each_pair's_order": {"agree": 1, "disagree": 0}, "mean_difference": -16.2, "mean_absolute_difference_as_percent_of_the_mean_size": 19.6, "mean_absolute_difference_in_changes_between_members_as_percent_of_their_mean_size": 5.3}, "LC-ωPBE-D3(BJ) against ωB97M-V": {"on_each_member's_sign": {"agree": 2, "disagree": 0}, "on_each_pair's_order": {"agree": 1, "disagree": 0}, "mean_difference": -15.5, "mean_absolute_difference_as_percent_of_the_mean_size": 18.8, "mean_absolute_difference_in_changes_between_members_as_percent_of_their_mean_size": 8.6}, "CCSD(T) against ωB97M-V": {"on_each_member's_sign": {"agree": 2, "disagree": 0}, "on_each_pair's_order": {"agree": 1, "disagree": 0}, "mean_difference": 5.7, "mean_absolute_difference_as_percent_of_the_mean_size": 6.9, "mean_absolute_difference_in_changes_between_members_as_percent_of_their_mean_size": 0.0}, "ωB97M-V in C-PCM against ωB97M-V": {"on_each_member's_sign": {"agree": 2, "disagree": 0}, "on_each_pair's_order": {"agree": 1, "disagree": 0}, "mean_difference": 2.9, "mean_absolute_difference_as_percent_of_the_mean_size": 3.5, "mean_absolute_difference_in_changes_between_members_as_percent_of_their_mean_size": 3.3}}}, {"quantity": "the path's highest free energy above the separate reactants at 25 °C, in kJ/mol", "methods_and_checks": ["Each cluster is a free molecule, whose name gives the bond that breaks after a dash, or as atoms 1 and 2 of its SMILES, and one step's rate isn't a film's etch rate. The functionals' values are def2-TZVPD single points by PySCF 2.15.1, in SMD water unless another continuum is named, on B3LYP-D4's structures, which a learned potential proposed, and with B3LYP-D4's vibrations. Any CCSD(T) is Psi4 1.11's DLPNO, with MP2's correction to the basis limit and ωB97M-V's solvation. The separate reactants are the cluster alone, and the etchant with its waters, each at 1 mol/L but for water, which is pure. Every method's barrier is along the path whose top is the lowest found by ωB97M-V, though it may start from a minimum beside that path, and every method's highest free energy is on that same path, which needn't be the lowest by the other methods. These calculations missed their check against measurements. ωB97M-V's barriers are 13 kJ/mol (17%) off on average for molecules in water, and order 49 of 53 clearly different pairs rightly, but its differences are about as far off as the measured ones are large. Against films' etch rates it's 27 kJ/mol (30%) off for Si, Ge and their compounds, and 44 (54%) too low for metals' oxides. It orders only 24 of 35 clear pairs of films rightly, and wrongly makes nitride faster than silica in dilute HF, and Ge slower than Si in H₂O₂.", "A metal starts with at most four neighbours here, fewer than it has in many solids, and so may react far more easily than its film. Its levels include its uptake of water, which is taken to be fast, so they aren't like for like with a nonmetal's. It can take up only the case's own few waters, which it shares with any second metal, so it may still have too few."], "members": [{"member": "Ga(OH)₂(H₂O)–PH₂", "ωB97M-V": 69.5, "PBE0-D3(BJ)": 46.4, "r²SCAN-D4": 39.3, "LC-ωPBE-D3(BJ)": 55.0, "CCSD(T)": 76.2, "ωB97M-V in C-PCM": 59.5}, {"member": "In(OH)₂(H₂O)–PH₂", "ωB97M-V": 95.0, "PBE0-D3(BJ)": 72.6, "r²SCAN-D4": 66.6, "LC-ωPBE-D3(BJ)": 78.0, "CCSD(T)": 100.7, "ωB97M-V in C-PCM": 84.5}], "agreement": {"margin": 4.0, "all methods": {"on_each_member's_sign": {"agree": 2, "disagree": 0}, "on_each_pair's_order": {"agree": 1, "disagree": 0}}, "PBE0-D3(BJ) against ωB97M-V": {"on_each_member's_sign": {"agree": 2, "disagree": 0}, "on_each_pair's_order": {"agree": 1, "disagree": 0}, "mean_difference": -22.8, "mean_absolute_difference_as_percent_of_the_mean_size": 27.7, "mean_absolute_difference_in_changes_between_members_as_percent_of_their_mean_size": 2.7}, "r²SCAN-D4 against ωB97M-V": {"on_each_member's_sign": {"agree": 2, "disagree": 0}, "on_each_pair's_order": {"agree": 1, "disagree": 0}, "mean_difference": -29.3, "mean_absolute_difference_as_percent_of_the_mean_size": 35.6, "mean_absolute_difference_in_changes_between_members_as_percent_of_their_mean_size": 7.1}, "LC-ωPBE-D3(BJ) against ωB97M-V": {"on_each_member's_sign": {"agree": 2, "disagree": 0}, "on_each_pair's_order": {"agree": 1, "disagree": 0}, "mean_difference": -15.8, "mean_absolute_difference_as_percent_of_the_mean_size": 19.1, "mean_absolute_difference_in_changes_between_members_as_percent_of_their_mean_size": 9.8}, "CCSD(T) against ωB97M-V": {"on_each_member's_sign": {"agree": 2, "disagree": 0}, "on_each_pair's_order": {"agree": 1, "disagree": 0}, "mean_difference": 6.2, "mean_absolute_difference_as_percent_of_the_mean_size": 7.5, "mean_absolute_difference_in_changes_between_members_as_percent_of_their_mean_size": 3.9}, "ωB97M-V in C-PCM against ωB97M-V": {"on_each_member's_sign": {"agree": 2, "disagree": 0}, "on_each_pair's_order": {"agree": 1, "disagree": 0}, "mean_difference": -10.2, "mean_absolute_difference_as_percent_of_the_mean_size": 12.5, "mean_absolute_difference_in_changes_between_members_as_percent_of_their_mean_size": 2.0}}}, {"quantity": "the free energy of the whole reaction with the neutral reagent, between separate molecules with no explicit water at 25 °C, in kJ/mol", "methods_and_checks": ["Each cluster is a free molecule, whose name gives the bond that breaks after a dash, or as atoms 1 and 2 of its SMILES, and one step's rate isn't a film's etch rate. The functionals' values are def2-TZVPD single points by PySCF 2.15.1, in SMD water unless another continuum is named, on B3LYP-D4's structures, which a learned potential proposed, and with B3LYP-D4's vibrations. Any CCSD(T) is Psi4 1.11's DLPNO, with MP2's correction to the basis limit and ωB97M-V's solvation. The separate reactants are the cluster alone, and the etchant with its waters, each at 1 mol/L but for water, which is pure.", "Against eight measured equilibria, ωB97M-V's net reactions are 28 kJ/mol (109%) too favourable for the four in which HF replaces a borate's OH, and 6 (47%) off on average for the rest."], "members": [{"member": "Ga(OH)₂(H₂O)–PH₂", "ωB97M-V": -19.5, "PBE0-D3(BJ)": -9.1, "r²SCAN-D4": -17.5, "LC-ωPBE-D3(BJ)": -17.4, "CCSD(T)": -17.9, "ωB97M-V in C-PCM": -21.0}, {"member": "In(OH)₂(H₂O)–PH₂", "ωB97M-V": 22.1, "PBE0-D3(BJ)": 33.1, "r²SCAN-D4": 24.9, "LC-ωPBE-D3(BJ)": 20.2, "CCSD(T)": 21.9, "ωB97M-V in C-PCM": 24.3}], "agreement": {"margin": 4.0, "all methods": {"on_each_member's_sign": {"agree": 2, "disagree": 0}, "on_each_pair's_order": {"agree": 1, "disagree": 0}}, "PBE0-D3(BJ) against ωB97M-V": {"on_each_member's_sign": {"agree": 2, "disagree": 0}, "on_each_pair's_order": {"agree": 1, "disagree": 0}, "mean_difference": 10.7, "mean_absolute_difference_as_percent_of_the_mean_size": 51.4, "mean_absolute_difference_in_changes_between_members_as_percent_of_their_mean_size": 1.4}, "r²SCAN-D4 against ωB97M-V": {"on_each_member's_sign": {"agree": 2, "disagree": 0}, "on_each_pair's_order": {"agree": 1, "disagree": 0}, "mean_difference": 2.4, "mean_absolute_difference_as_percent_of_the_mean_size": 11.5, "mean_absolute_difference_in_changes_between_members_as_percent_of_their_mean_size": 1.9}, "LC-ωPBE-D3(BJ) against ωB97M-V": {"on_each_member's_sign": {"agree": 2, "disagree": 0}, "on_each_pair's_order": {"agree": 1, "disagree": 0}, "mean_difference": 0.1, "mean_absolute_difference_as_percent_of_the_mean_size": 9.6, "mean_absolute_difference_in_changes_between_members_as_percent_of_their_mean_size": 9.6}, "CCSD(T) against ωB97M-V": {"on_each_member's_sign": {"agree": 2, "disagree": 0}, "on_each_pair's_order": {"agree": 1, "disagree": 0}, "mean_difference": 0.7, "mean_absolute_difference_as_percent_of_the_mean_size": 4.3, "mean_absolute_difference_in_changes_between_members_as_percent_of_their_mean_size": 4.3}, "ωB97M-V in C-PCM against ωB97M-V": {"on_each_member's_sign": {"agree": 2, "disagree": 0}, "on_each_pair's_order": {"agree": 1, "disagree": 0}, "mean_difference": 0.35, "mean_absolute_difference_as_percent_of_the_mean_size": 8.9, "mean_absolute_difference_in_changes_between_members_as_percent_of_their_mean_size": 8.9}}}]}